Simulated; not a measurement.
{"formula": "Ca10V3O12(PO4)3F2", "space_group": "P-6", "property": "orbital make-up of the electronic states", "method": {"name": "r²SCAN, with Löwdin's projections of the states", "program": "our DFT code", "known_error": "In our tests on 61 crystals, our DFT code and VASP agreed within 0.05 eV on a centre and 1 point on a share nine times in ten, but another choice of orbitals often changes a share by 10 to 60% of itself, and typically moves a centre by 0.1 eV, or by 0.3 for an early metal's d and 0.7 for a metal's p."}, "notes": ["Our DFT code projects the states on free atoms' orbitals, made orthogonal by Löwdin's method, and our own script averages over energy, so counts and shares are approximate.", "A shell's centre is the mean energy of the middle 80% of its filled states, over all its element's atoms, and its marks are the means around their 10% and 90% points. Its count includes its share of the bonds, so a formally empty shell has one too.", "What a shell has below the lowest energy that is counted, as in the 2s bands of N, O and F, is left out, so its count can be short.", "Energies are from the valence-band top, and states are counted down to −12 eV. A shell may have gaps between its marks, so its centre is a mean and needn't be a level. Weight in a distant band can pull a mark far out, and the centre too.", "The shares of the highest filled and the lowest empty state are means over any states that are degenerate with them. Those within 0.3 eV can differ, since a flatter band nearby can outweigh that state.", "The rest of the states lies in shells that aren't named, such as most elements' outer s, or in no orbital, as between the atoms. Most metals' empty p shells aren't projected on, so their neighbours' counts and shares take in part of that weight.", "The empty d shell of Ca is projected on for the shares, and not for the counts.", "The d shell of Ca is wide enough to take in part of the neighbours' states, so its weight in the filled states can be too high.", "The remaining notes are on the crystal's structure and ground state.", "In our tests on thirteen oxides of pentavalent V, the gap in r²SCAN was from 13% narrower than the measured one to 30% wider, and more often wider."], "structure": {"cell": {"a": 9.568, "c": 6.893}, "sites": [["Ca", "2g", 0, 0, 0.2507], ["Ca", "2h", "1/3", "2/3", 0.255], ["Ca", "3j", 0.4183, 0.0902, 0], ["Ca", "3k", 0.4203, 0.3217, 0.5], ["V", "3j", 0.0618, 0.6993, 0], ["P", "3k", 0.043, 0.3036, 0.5], ["O", "3j", 0.1826, 0.1577, 0], ["O", "3j", 0.1955, 0.4649, 0], ["O", "3k", 0.0731, 0.8657, 0.5], ["O", "3k", 0.1633, 0.4853, 0.5], ["O", "6l", -0.0023, 0.5746, 0.1947], ["O", "6l", 0.3185, 0.0682, 0.3204], ["F", "1e", "2/3", "1/3", 0], ["F", "1f", "2/3", "1/3", 0.5]], "relaxed_in": "r²SCAN", "starting_structure": "a calculated one from the Materials Project"}, "values": {"filled_shells": {"V 3d": {"electrons_per_atom": 3.0, "centre_eV": -2.99, "lower_mark_eV": -3.5, "upper_mark_eV": -2.0}, "P 3p": {"electrons_per_atom": 1.0, "centre_eV": -4.53, "lower_mark_eV": -5.0, "upper_mark_eV": -2.9}, "O 2p": {"electrons_per_atom": 5.1, "centre_eV": -1.99, "lower_mark_eV": -4.4, "upper_mark_eV": -0.4}, "F 2p": {"electrons_per_atom": 5.8, "centre_eV": -2.61, "lower_mark_eV": -3.1, "upper_mark_eV": -2.0}}, "shares_within_0.3_eV_of_the_valence_band_top_percent": {"O 2p": 96, "Ca 3d": 2, "the rest": 1}, "shares_within_0.3_eV_of_the_conduction_band_bottom_percent": {"V 3d": 68, "O 2p": 25, "Ca 3d": 4, "the rest": 3}, "shares_of_the_highest_filled_state_percent": {"O 2p": 98, "Ca 3d": 1, "the rest": 1}, "shares_of_the_lowest_empty_state_percent": {"V 3d": 69, "O 2p": 21, "Ca 3d": 5, "the rest": 4}}, "ground_state": {"method": "r²SCAN", "program": "our DFT code", "energy_above_hull_meV_per_atom": 4, "magnetic_order": "none"}, "run_times": {"this_property": ["Our DFT code, r²SCAN single point with density of states, 2 runs (42 atoms, 36 k-points, 392-point k-mesh for the density of states): 75 s to 1.8 min each on 16 vCPUs (AMD EPYC).", "Of these, the runs added for the analysis of the shells (methods run: r²SCAN) used 20 vCPU-minutes.", "Of these, the runs added for the analysis of the band edges (methods run: r²SCAN) used 29 vCPU-minutes.", "A calculation may also rest on runs that weren't added for it."]}}